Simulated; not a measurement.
{"formula": "MgCdTe2", "space_group": "P3m1", "property": "point defect", "of": {"defect": "Ni on Mg's site"}, "method": {"name": "r²SCAN+rVV10 supercell at one k-point, searched from several starting structures in PBEsol, corrected for its size, and set against HSE06's band edges", "program": "VASP 6.6.1, with our DFT code for the band edges and the permittivity, and pydefect 0.10.1 for the correction", "known_error": "Twenty-nine levels of Ti to Cu, nearly all in tetrahedral semiconductors, were 0.2 eV from measured ones on average, but both in gaps of over 3.5 eV were 0.8 too high; formation energies were 0.5 eV off for Schottky and Frenkel pairs, nearly all in halides, and a like calculation of neutral oxygen vacancies was 0.8 eV off."}, "notes": ["Charges from +4 to −2 were calculated, in a supercell of 48 atoms whose images lie 11.8 Å apart. There, at one mean-value k-point, away from Γ, VASP relaxed 33 defect structures with PBEsol, and then, with r²SCAN+rVV10, the best at each charge that the defect held. A relaxation stops, often at its first step in the second functional, once it is predicted to gain under 4 meV more in the first or 8 meV in the second, and that gain is counted. One that runs out of steps may have up to 50 meV left. The size correction (after Kumagai and Oba) uses a static permittivity of 8.5 to 8.7 by axis.", "Where Ni has a partly filled d or f shell, its levels are less sure, since r²SCAN misplaces such a shell.", "The remaining notes are on the crystal's structure and ground state.", "The gap in r²SCAN+rVV10 is typically 20 to 30% too narrow, by our tests.", "With spin–orbit coupling a gap in r²SCAN+rVV10 is usually too narrow, so it needn't be nearer the real one than the gap without."], "caution": "Some of these results are doubtful; see the notes after them.", "structure": {"cell": {"a": 4.584, "c": 7.483}, "sites": [["Mg", "1a", 0, 0, 0], ["Cd", "1b", "1/3", "2/3", 0.4951], ["Te", "1a", 0, 0, 0.6266], ["Te", "1b", "1/3", "2/3", 0.1175]], "relaxed_in": "r²SCAN+rVV10", "starting_structure": "a calculated one from the Alexandria database"}, "values": {"host_band_gap_eV": 2.22, "stable_charges": [1, 0, -1], "transition_levels": [{"charges": "+1/0", "above_valence_band_eV": 0.12, "below_conduction_band_eV": 2.1}, {"charges": "0/-1", "above_valence_band_eV": 1.48, "below_conduction_band_eV": 0.75}], "formation_energy_with_fermi_level_at_valence_band_top_eV": {"+2": 1.53, "+1": 0.84, "0": 0.96, "-1": 2.44, "-2": 5.17}, "formation_energy_with_fermi_level_in_mid_gap_eV": 0.96, "growth_for_these_energies": {"favours_the_defect": "most", "chemical_potentials_from_elements_at_0_K_eV": {"Ni": 0.0, "Mg": -1.64}, "in_equilibrium_with": ["solid MgTe from the Materials Project", "solid NiTe (structure by analogy)"]}, "unpaired_electrons": {"+1": 3, "0": 2, "-1": 1}, "capture_of_a_carrier": {"charge_before": -1, "captures": "hole", "zero_phonon_line_eV": 1.48, "relaxation_energy_eV": 0.17, "mean_phonon_energy_meV": 20, "huang_rhys_factor": 8.7, "classical_barrier_to_nonradiative_capture_eV": 2.47, "emission_peak_if_radiative_eV": 1.31, "emission_width_at_300_K_eV": 0.23}}, "ground_state": {"method": "r²SCAN+rVV10", "program": "our DFT code", "energy_above_hull_meV_per_atom": 4, "magnetic_order": "none"}, "notes_on_the_results": {"notes": ["Aligned by the mean electrostatic potential, HSE06's valence-band top lies 0.24 eV below r²SCAN+rVV10's, and its conduction-band bottom 0.14 eV above r²SCAN+rVV10's, whose gap is 1.84 eV with the supercell's settings. These values leave out spin–orbit coupling, which narrows the ground state's gap by 0.25 eV. Unless it is said below, a deep level stays put while those edges move, so its depth changes by that edge's shift.", "At a charge of 0, with two unpaired electrons and 81% of the atoms' spin on one Ni, it has 4 Te at 2.61 Å, where Mg had 4 Te at 2.79 Å. At a charge of −1, with one unpaired electron and 94% of the atoms' spin on one Ni, it has 4 Te at 2.57 to 2.61 Å, where Mg had 4 Te at 2.79 Å. At a charge of +1, with three unpaired electrons and 59% of the atoms' spin on one Ni, it has 4 Te at 2.56 Å, where Mg had 4 Te at 2.79 Å.", "These energies put the crystal 4 meV per atom above its competing phases of other formulas, which is within the functional's error, so it is taken as level with them, which narrows the chemical potentials' range or fixes them.", "At a charge of −1 the defect can capture a hole from the valence-band top, which frees 1.48 eV. The atoms then move, by 2.5 amu^½ Å in mass-weighted distance, and give 0.17 eV to phonons, so the emission peaks at 1.31 eV. Of that relaxation, 0.08 eV is the correction for the cell's size, mostly for the ions' polarisation beyond it. The motion and its forces are only those within the cell. By the forces that set off that motion, the phonons' mean energy is 20 meV, and so the Huang–Rhys factor is 8.7. That makes the band 0.14 eV wide at half its height in the cold, and 0.23 eV at 300 K. The two states' parabolas cross 2.5 eV up, which is the classical barrier to capture without light. Any error in HSE06's gap passes into these energies. Stiff modes rule the phonons' mean energy, so the Huang–Rhys factor is a lower bound. This isn't the light of a transition within Ni's own d or f shells, which wasn't calculated. In our tests in GaN, this method's emission peaks were 0.15 to 0.9 eV too low.", "These numbers aren't settled, and are only for information. With the Fermi level at the valence-band top, the formation energy came out at 3.85 eV at a charge of +4.", "At a charge of +2, where it isn't stable, the last carriers may be the band's own, which only so small a cell holds near the defect. The level (+1/0) lies inside r²SCAN's own valence band, and would leave the gap if it moved with that edge to HSE06's. An electron that might trap itself beside it wasn't sought. Only the nearest neighbours are listed, so longer bonds may be left out.", "Another form of this crystal is 1 meV per atom lower, so this one may be unstable to a distortion that this supercell can't hold."]}, "run_times": {"this_property": ["Our DFT code, r²SCAN single point, 2 runs (4 atoms): 5 s (75 k-points) and 7 s (320 k-points) on 4 vCPUs (AMD EPYC).", "Our DFT code, r²SCAN single point with band energies, 3 runs (4 atoms): from 5 s (75 k-points, bands at 7 k-points) to 9 s (75 k-points, bands at 68 k-points) on 4 vCPUs (AMD EPYC), summing to 22 s.", "Our DFT code, HSE06 single point with band energies (4 atoms, 75 k-points, bands at 1 k-point): 17 s on 16 vCPUs (AMD EPYC).", "Our DFT code, r²SCAN DFPT Γ-point phonons, permittivity and Born charges with their ground state (4 atoms, 144 k-points, further k-points of its own for the field's response): 69 s on 4 vCPUs (AMD EPYC).", "pydefect, finite-size charge corrections, 37 runs: 2 to 4 s each on 4 vCPUs, summing to 90 s.", "Its runs, timed or not, include those on the perfect crystal, and any on an element, but not those behind its hull of competing phases."]}}